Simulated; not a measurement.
{"material": "amorphous Al₆₄Y₁₈Si₁₁Ti₇ oxide", "family": "amorphous high-κ oxides", "design": {"base": "Al", "second": "Si", "second_percent": 11, "third": "Ti", "third_percent": 7, "fourth": "Y", "fourth_percent": 18, "nitrogen": 0}, "nominal_atomic_percent": {"Al": 24.71, "O": 61.39, "Si": 4.25, "Ti": 2.7, "Y": 6.95}, "method": "One cell of this glass, which learned potentials quenched from the melt and DFT then relaxed. One cell's values scatter about the glass's. Springs kept the hot anions from pairing. So fast a quench leaves more disorder than a real glass has, and the composition may really crystallise or unmix. VASP then calculated the cells in r²SCAN+rVV10 at one k-point, without spin. A cell counts as relaxed if no force is over 0.15 eV/Å. A learned potential proposes how the ions follow a strain or a field, and directions in which it slides are pinned. That can leave one cell's modulus a fifth too high. The moduli are Voigt's averages, an upper bound. Neighbours are counted within 1.32 times the cation's usual distance to its three nearest anions, and their means are over the cations. The mean bond length averages each kind of bond's median. The formation energy is from the elements' crystals and molecules, whose runs had their own cutoff and k-meshes, with no correction. The electrons' responses are plain r²SCAN's. The spectrum is of independent electrons on a finer mesh, with the empty bands raised by HSE06's shift. Tauc's line is fitted where α is 30,000 to 100,000 per cm, and no gap is given where it ends well below the cells' lowest transitions. The index is at 633 nm, from ε∞ in a finite field, with that spectrum's dispersion.", "check_against_measurements": {"summary": "Against measurements on dense films and bulk glasses of oxides and oxynitrides, this method's mean error, and its root-mean-square error in a change, were: density 1% low and 5% (45 cases); Young's modulus 18% low and 21% (29 cases); index 1% high and 3% (34 cases); dielectric constant κ 3% low and 37% (76 cases); Tauc gap 13% low and 23% (31 cases, and 1 with no value). Over amorphous materials of all sorts, they were 1% high and 2% for 50 bond lengths, and 1% high and 13% for 53 coordination numbers. No formation energy or thermal conductivity was compared.", "properties": {"density": {"bar": "met", "least_change_taken_as_resolved": "12%"}, "Young's modulus": {"bar": "missed, with an error in a change of 21% (23% among films), against a bar of 11% and 64% for predicting no change", "least_change_taken_as_resolved": "26%"}, "refractive index": {"bar": "missed, with an error in a change of 4.1% among films, against a bar of 3.5% and 19% for predicting no change", "least_change_taken_as_resolved": "7%"}, "dielectric constant κ": {"bar": "missed, with an error in a change of 37% (45% among films), against a bar of 15% and 90% for predicting no change", "least_change_taken_as_resolved": "57%"}, "Tauc gap": {"bar": "missed, with an error in a change of 23%, against a bar of 9% and 39% for predicting no change", "least_change_taken_as_resolved": "26%"}, "mean bond length": {"bar": "missed, with an error in a change of 2.7% among films, against a bar of 2% and 22% for predicting no change", "least_change_taken_as_resolved": "4%"}, "mean coordination number": {"bar": "missed, with an error in a change of 13% (15% among films), against a bar of 10% and 69% for predicting no change", "least_change_taken_as_resolved": "17%"}}}, "atoms_in_the_cell": {"Al": 25, "O": 62, "Si": 4, "Ti": 3, "Y": 7}, "density_g_per_cm3": 3.625, "youngs_modulus_gpa": 139.519, "mean_coordination": 5.0, "mean_bond_length_angstrom": 1.935, "formation_energy_ev_per_atom": -3.342, "bulk_modulus_gpa": 106.771, "shear_modulus_gpa": 54.406, "failures": [], "structure_from_the_learned_potential": {"cubic_cell_side_angstrom": 10.541, "positions_angstrom": {"Al": [[7.827, 2.571, 1.812], [9.637, 6.16, 9.523], [0.739, 5.936, 6.697], [8.979, 3.286, 10.009], [6.856, 8.774, 2.921], [8.683, 9.22, 9.769], [3.403, 3.414, 4.999], [1.616, 8.683, 2.468], [0.442, 9.682, 7.172], [6.928, 5.865, 2.461], [9.799, 9.757, 4.118], [4.906, 5.026, 0.782], [4.63, 6.261, 4.112], [1.718, 5.938, 3.842], [5.491, 3.323, 2.756], [4.158, 9.987, 2.67], [6.939, 6.119, 9.446], [7.013, 5.423, 5.999], [0.055, 2.303, 7.357], [5.817, 3.008, 9.367], [4.976, 7.535, 0.487], [9.357, 7.718, 1.711], [9.586, 5.651, 4.052], [5.686, 2.591, 6.075], [6.919, 0.685, 3.896]], "O": [[5.643, 9.974, 3.572], [2.386, 6.542, 6.799], [8.063, 9.808, 3.817], [0.537, 5.024, 2.861], [6.72, 1.214, 5.561], [9.4, 9.65, 8.115], [9.934, 9.134, 5.755], [1.936, 3.335, 1.351], [4.119, 3.486, 6.646], [4.309, 2.033, 9.686], [3.077, 5.016, 4.376], [2.607, 4.966, 9.058], [1.459, 9.707, 8.726], [4.963, 9.033, 1.332], [5.362, 5.695, 5.587], [8.303, 4.948, 9.74], [9.252, 2.027, 6.177], [6.429, 1.55, 2.283], [6.855, 9.261, 6.999], [6.868, 6.038, 7.626], [5.082, 5.186, 2.723], [6.174, 7.227, 3.404], [1.956, 8.988, 0.792], [10.093, 9.74, 0.146], [9.574, 3.929, 4.482], [7.148, 4.061, 2.451], [7.858, 8.626, 1.418], [10.255, 6.652, 7.892], [1.95, 9.13, 6.174], [0.669, 4.204, 7.142], [0.449, 6.314, 5.022], [1.537, 2.5, 8.551], [3.532, 0.807, 5.939], [0.31, 0.605, 3.903], [2.595, 9.825, 3.461], [4.627, 3.35, 1.199], [4.294, 8.04, 7.101], [0.949, 0.846, 6.706], [3.899, 0.901, 1.719], [9.428, 2.794, 1.15], [9.37, 2.24, 8.656], [10.422, 8.597, 2.875], [8.348, 1.97, 3.643], [1.804, 0.884, 0.023], [6.338, 6.258, 0.786], [7.202, 3.699, 5.616], [8.295, 7.483, 9.362], [0.178, 4.532, 9.748], [3.739, 6.311, 0.572], [8.375, 6.241, 5.317], [5.484, 4.732, 9.529], [10.318, 6.856, 0.474], [7.167, 2.512, 10.469], [7.198, 10.142, 9.515], [2.106, 7.024, 2.558], [4.577, 10.141, 8.951], [8.664, 6.347, 2.67], [4.938, 2.817, 4.328], [5.553, 7.468, 9.36], [2.064, 2.399, 4.457], [6.255, 2.369, 7.809], [3.527, 7.566, 4.636]], "Si": [[1.35, 4.082, 8.686], [8.499, 2.852, 5.019], [3.007, 7.917, 6.107], [1.128, 9.938, 10.326]], "Ti": [[2.038, 0.558, 4.987], [5.539, 8.892, 8.155], [3.068, 2.103, 0.663]], "Y": [[1.604, 5.599, 0.871], [4.344, 5.59, 7.646], [0.354, 2.737, 2.915], [8.544, 7.828, 6.922], [5.732, 0.461, 0.28], [2.973, 0.873, 8.086], [7.823, 0.771, 7.535]]}}, "structure_relaxed_by_dft": {"cubic_cell_side_angstrom": 10.524, "positions_angstrom": {"Al": [[7.813, 2.569, 1.81], [9.62, 6.148, 9.506], [0.74, 5.926, 6.679], [8.969, 3.284, 9.991], [6.844, 8.761, 2.914], [8.665, 9.203, 9.761], [3.392, 3.415, 5.006], [1.619, 8.658, 2.46], [0.441, 9.667, 7.163], [6.914, 5.854, 2.46], [9.789, 9.729, 4.107], [4.896, 5.017, 0.781], [4.62, 6.255, 4.104], [1.708, 5.918, 3.83], [5.477, 3.309, 2.75], [4.15, 9.974, 2.673], [6.923, 6.108, 9.439], [7.001, 5.412, 5.988], [0.054, 2.295, 7.343], [5.797, 3.007, 9.354], [4.966, 7.529, 0.486], [9.342, 7.704, 1.703], [9.572, 5.638, 4.036], [5.674, 2.581, 6.068], [6.913, 0.683, 3.89]], "O": [[5.638, 9.961, 3.565], [2.386, 6.531, 6.781], [8.055, 9.791, 3.798], [0.523, 5.021, 2.845], [6.717, 1.215, 5.549], [9.387, 9.627, 8.108], [9.921, 9.115, 5.745], [1.945, 3.347, 1.353], [4.111, 3.473, 6.648], [4.285, 2.036, 9.661], [3.068, 5.012, 4.376], [2.607, 4.956, 9.044], [1.46, 9.704, 8.714], [4.954, 9.022, 1.338], [5.349, 5.682, 5.581], [8.286, 4.939, 9.727], [9.241, 2.015, 6.165], [6.409, 1.555, 2.289], [6.849, 9.249, 6.98], [6.864, 6.027, 7.615], [5.062, 5.176, 2.714], [6.165, 7.214, 3.405], [1.956, 8.954, 0.78], [10.071, 9.728, 0.157], [9.561, 3.921, 4.472], [7.136, 4.057, 2.459], [7.843, 8.614, 1.41], [10.238, 6.628, 7.881], [1.944, 9.121, 6.169], [0.677, 4.189, 7.122], [0.447, 6.308, 5.007], [1.532, 2.483, 8.547], [3.538, 0.802, 5.914], [0.313, 0.598, 3.893], [2.586, 9.808, 3.449], [4.636, 3.336, 1.182], [4.287, 8.04, 7.102], [0.953, 0.847, 6.69], [3.89, 0.902, 1.72], [9.412, 2.792, 1.145], [9.354, 2.232, 8.643], [10.409, 8.573, 2.867], [8.338, 1.96, 3.628], [1.778, 0.89, 0.056], [6.33, 6.248, 0.785], [7.188, 3.691, 5.61], [8.277, 7.467, 9.352], [0.169, 4.517, 9.73], [3.731, 6.304, 0.562], [8.364, 6.224, 5.301], [5.477, 4.73, 9.513], [10.302, 6.849, 0.469], [7.15, 2.507, 10.454], [7.178, 10.116, 9.495], [2.12, 7.006, 2.559], [4.571, 10.133, 8.945], [8.646, 6.339, 2.661], [4.92, 2.816, 4.325], [5.543, 7.452, 9.343], [2.05, 2.402, 4.46], [6.236, 2.355, 7.801], [3.547, 7.575, 4.629]], "Si": [[1.349, 4.066, 8.677], [8.486, 2.841, 5.01], [3.008, 7.913, 6.097], [1.124, 9.924, 10.314]], "Ti": [[2.023, 0.569, 4.975], [5.544, 8.888, 8.15], [3.056, 2.105, 0.66]], "Y": [[1.607, 5.602, 0.858], [4.34, 5.603, 7.648], [0.35, 2.73, 2.896], [8.526, 7.814, 6.909], [5.725, 0.468, 0.281], [2.983, 0.868, 8.058], [7.816, 0.769, 7.529]]}}, "run_times": ["melt and quench on the learned potential PET-MAD-S 1.6 (with VASP's single points, to correct its pressure), 6 runs (101 atoms): 3,012 to 7,592 s each on 4 vCPUs (AMD EPYC, Intel Xeon).", "r²SCAN+rVV10 relaxation in VASP, 6 runs (101 atoms): 263 to 1,349 s each on 16 vCPUs (AMD EPYC, Intel Xeon).", "r²SCAN response to a field in VASP, 4 runs (101 atoms): 746 to 1,337 s each on 16 vCPUs (AMD EPYC, Intel Xeon).", "r²SCAN+rVV10 force constants in VASP, 4 runs (101 atoms): 400 to 896 s each on 16 vCPUs (AMD EPYC, Intel Xeon).", "r²SCAN+rVV10 elastic constants in VASP, 6 runs (101 atoms): 685 to 1,160 s each on 16 vCPUs (AMD EPYC).", "HSE06 levels in VASP, 4 runs (101 atoms): 110 to 180 s each on 16 vCPUs (AMD EPYC, Intel Xeon).", "r²SCAN optical spectrum in VASP, 4 runs (101 atoms): 533 to 979 s each on 16 vCPUs (AMD EPYC)."]}